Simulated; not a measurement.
{"formula": "NaCuCrTe3", "space_group": "P2_1/m", "property": "plasma frequency and Fermi velocity", "method": {"name": "r²SCAN+rVV10", "program": "The DFT code and BoltzTraP2 26.3.1", "known_error": "In our tests on 28 metals, its plasma frequencies missed the measured ones by 13% in the median and were mostly too high, most of all in the magnets Fe and FeSn, at 1.7 and 2.6 times the measured."}, "notes": ["BoltzTraP2 interpolated the bands from 518 irreducible k-points. The sums over the Fermi surface are at 300 K, without spin–orbit coupling. The plasma frequency is Drude's, unscreened. All electrons are taken to have one mean free path λ, which isn't calculated. Correlations that make electrons heavier are left out.", "These are the figures of the magnetic order that is given, and can change much with that order.", "The remaining notes are on the crystal's structure and ground state.", "r²SCAN+rVV10 can give a metal moments that are too large, or that the real one lacks, and can choose the wrong order."], "caution": "The crystal's structure or ground state is in some doubt; see the notes after the results.", "structure": {"cell": {"a": 8.466, "b": 3.922, "c": 9.576, "beta": 108.86}, "sites": [["Na", "2e", 0.2072, 0.25, 0.256], ["Cu", "2e", 0.0731, 0.25, 0.588], ["Cr", "2e", 0.6753, 0.25, 0.1572], ["Te", "2e", 0.1104, 0.25, 0.8663], ["Te", "2e", 0.5546, 0.25, 0.8545], ["Te", "2e", 0.7496, 0.25, 0.4591]], "relaxed_in": "r²SCAN+rVV10", "starting_structure": "a calculated one from the Alexandria database"}, "values": {"plasma_frequency_eV": 2.35, "rms_fermi_velocity_1e5_m_per_s": 4.27, "resistivity_times_mean_free_path_1e-16_ohm_m2": 41.1, "lowest_plasma_frequency_eV": 0.62, "highest_plasma_frequency_eV": 3.37, "resistivity_times_mean_free_path_along_best_axis_1e-16_ohm_m2": 20.6, "resistivity_times_mean_free_path_along_worst_axis_1e-16_ohm_m2": 350, "spin_polarisation_of_current_percent": -3}, "ground_state": {"method": "r²SCAN+rVV10", "program": "dft", "energy_above_hull_meV_per_atom": 24, "magnetic_order": "ferromagnetic", "kind_of_order_is_decided_in_this_method": false}, "notes_on_the_results": {"notes": ["The plasma frequency is 3.37 eV along b, 2.20 along [101] and 0.62 at 9° from [10−1], with a root mean square of 2.35.", "The resistivity times λ is 20.6 × 10⁻¹⁶ Ω m² along b, 46.2 along [101] and 350 at 9° from [10−1], with a harmonic mean of 41.1.", "The mean plasma frequency is 1.64 eV for the majority spin and 1.69 eV for the minority spin, which add in squares. In these sums the two spins have 0.20 and 0.09 states per eV and atom, with root-mean-square velocities of 3.59 and 5.49 × 10⁵ m/s. With one relaxation time, the current's spin polarisation is 3%, in favour of the minority spin.", "The remaining notes are on the crystal's structure and ground state.", "The magnetic order is undecided, since the lowest states are too close to rank with confidence."]}, "run_times": {"this_property": ["r²SCAN+rVV10 single point with band energies, 5 runs (12 atoms, 320 k-points, spin-polarised): from 36 s (bands at 198 k-points) to 1.7 min (bands at 518 k-points) on 16 vCPUs, summing to 5.6 min.", "BoltzTraP2, band interpolation and Boltzmann transport, 3 runs (12 atoms, 11 bands): from 3 s (77 irreducible k-points) to 4 s (518 irreducible k-points) on 4 vCPUs (AMD EPYC), summing to 11 s.", "Together these used 90 vCPU-minutes."]}}